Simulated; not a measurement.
{"formula": "PtCu2Zn8", "space_group": "Imm2", "property": "orbital make-up of the electronic states", "method": {"name": "r²SCAN, with Löwdin's projections of the states", "program": "our DFT code", "known_error": "In our tests on 61 crystals, our DFT code and VASP agreed within 0.05 eV on a centre and 1 point on a share nine times in ten, but another choice of orbitals often changes a share by 10 to 60% of itself, and typically moves a centre by 0.1 eV, or by 0.3 for an early metal's d and 0.7 for a metal's p."}, "notes": ["Our DFT code projects the states on free atoms' orbitals, made orthogonal by Löwdin's method, and our own script averages over energy, so counts and shares are approximate.", "A shell's centre is the mean energy of the middle 80% of its filled states, over all its element's atoms, and its marks are the means around their 10% and 90% points. Its count includes its share of the bonds, so a formally empty shell has one too.", "In our tests against measurement (in arXiv:1505.05245 and arXiv:2007.11150), r²SCAN put the d states of Zn and Cd 1.6 to 3.2 eV too high.", "Energies are from the Fermi level, and states are counted down to −12 eV, or −17 for Zn 3d. A shell may have gaps between its marks, so its centre is a mean and needn't be a level. Weight in a distant band can pull a mark far out, and the centre too.", "Densities of states are of both spins, and are converged to about 5%, except beside narrow peaks and in dips. Those at the Fermi level are averaged over about 0.1 eV, so beside a steep edge they take in its tail.", "These states are calculated without spin–orbit coupling, which would split Pt 5d."], "caution": "Some of these results are doubtful; see the notes after them.", "values": {"filled_shells": {"Pt 5d": {"electrons_per_atom": 9.4, "centre_eV": -3.57, "lower_mark_eV": -6.1, "upper_mark_eV": -2.1}, "Cu 3d": {"electrons_per_atom": 9.8, "centre_eV": -3.35, "lower_mark_eV": -4.3, "upper_mark_eV": -2.7}, "Zn 3d": {"electrons_per_atom": 10.0, "centre_eV": -7.73, "lower_mark_eV": -8.3, "upper_mark_eV": -7.1}}, "states_at_the_fermi_level_per_eV_per_atom": 0.25, "mean_states_per_eV_per_atom_in_ranges_from_the_fermi_level": {"−1.5 to 0 eV": 0.3, "−0.3 to 0 eV": 0.26, "0 to 0.3 eV": 0.25, "0 to 1.5 eV": 0.18}, "shares_at_the_fermi_level_percent": {"Pt 5d": 6, "Cu 3d": 5, "Zn 3d": 2, "the rest": 87}, "states_at_the_fermi_level_per_eV_per_atom_of_its_element": {"Pt 5d": 0.17, "Cu 3d": 0.068, "Zn 3d": 0.006}}, "structure": {"cell": {"a": 4.099, "b": 12.008, "c": 6.21}, "sites": [["Pt", "2a", 0, 0, 0], ["Cu", "4d", 0, 0.3485, 0.0483], ["Zn", "2a", 0, 0, 0.5729], ["Zn", "2b", 0, 0.5, 0.7864], ["Zn", "4d", 0, 0.1653, 0.281], ["Zn", "4d", 0, 0.1928, 0.7596], ["Zn", "4d", 0, 0.3665, 0.4656]], "relaxed_in": "r²SCAN", "starting_structure": "a calculated one from the Alexandria database"}, "ground_state": {"method": "r²SCAN", "program": "our DFT code", "energy_above_hull_meV_per_atom": 76, "magnetic_order": "none"}, "notes_on_the_results": {"notes": ["Within 1.5 eV of the Fermi level the density of states, per eV and atom and averaged over about 0.1 eV, is highest (0.34) at the lower end of that range. Within 1.5 eV of the Fermi level it is lowest (0.15) at +0.90 eV.", "The rest of the states lies in shells that aren't named, such as most elements' outer s, or in no orbital, as between the atoms. At the Fermi level it is so large that the named shells are a poor description. Most metals' empty p shells aren't projected on, so their neighbours' counts and shares take in part of that weight.", "The remaining notes are on the crystal's structure and ground state.", "The crystal's relaxation began in space group C2 with 11 atoms in the primitive cell, and ended within 0.03 Å of the higher symmetry of space group Imm2."]}, "run_times": {"this_property": ["Our DFT code, r²SCAN single point with density of states (11 atoms, 9×9×9 k-mesh, 17×17×17 k-mesh for the density of states): 2.3 min on 16 vCPUs (Intel Xeon)."]}}